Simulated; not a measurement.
{"film": "amorphous In–Ga oxide (In:Ga = 3:1)", "defect": "one H in an oxygen vacancy", "method": "Plane-wave PAW DFT in VASP 6.6.1, with the potentials In_d, Ga_d_GW, Zn, O and H, at 450 eV, in a periodic amorphous cell of about 72 metal atoms, made self-consistent at the one k-point (¼, ¼, ¼). Each run begins with a rough one in PBEsol, which in a charged cell gives a BRMIX warning, as it starts from neutral atoms. Every run is a single point at a structure that r²SCAN relaxed in our DFT code, in a cell that a learned potential had quenched. A defect's structure is a minimum from a search about one site. It needn't be the lowest there, nor its charge the stable one. The cell has one defect for about 100 O, and a uniform background cancels any charge. Its O are matched to the perfect film's by the least movement, which also names any vacant site, and a distance from the defect is from the nearest of that site and its H. r²SCAN and LAK are meta-GGAs, and HSE06 is a screened hybrid. A shift is a core electron's binding energy, as XPS sees it, less its element's mean in the perfect cell. An initial-state shift has no hole, and is that of the depth of r²SCAN's 1s level, for the metals too. A shift with the hole comes from the cost in total energy of taking an electron from one atom's O 1s, In 3d, Ga 2p or Zn 2p shell and out of the cell, while the valence electrons relax, without spin, and the atoms and the other core electrons are held. That cost less the 1s level's depth is set against its mean over eight O, or two atoms of that metal, drawn at random from the perfect cell, and the difference is added to the initial-state shift. A defect's cell is aligned with the perfect one on the levels of the half of the atoms that lie furthest from the defect. The atoms described are any hydroxyl's O, the nearest metal to any H on metal and, where electrons are trapped, the nearby metal or pair of metals whose spheres gain most s electrons in r²SCAN. Beside an H, those must also match the metals that hold the electrons in our DFT code. If that leaves no O or no metal, the most changed one is added, which is that within 4 Å whose 1s level the defect moves most, up or down. In, Ga and Zn count as bonded to O within 2.65, 2.35 and 2.5 Å, and to H within 2.45, 2.2 and 2.25, and H to O within 1.3.", "film's_making": "The film is modelled by 8 cubic, periodic and stoichiometric cells of 180 atoms, with no surface and no hydrogen of their own. A learned potential cooled each from a melt, at 10 K/ps from 1,900 to 700 K, at no pressure. r²SCAN relaxed the cells to zero pressure, though a cube keeps a shear stress of about 1 GPa, and aged them: it put a vacancy (neutral, and +2) or a proton at each O, or a hydride beside each metal atom, relaxed, undid that and relaxed again, and kept any form that was over 0.04 eV lower with no O–O or metal–metal bond. A wider search can still find lower ones. A sputtered or ALD film isn't made so, and its structure may differ.", "known_errors": "An initial-state shift can have the wrong sign beside a defect: in our first 450 or so defects, r²SCAN's hole added 0.4 to 1.0 eV at a hydroxyl, and took 0.3 to 1.0 eV from a metal with trapped electrons, 0.2 ± 0.1 from a hydride's metal and 0.1 ± 0.2 from an O beside a vacancy. Beside a charged defect that was alone, with no free carriers, the shifts would be roughly 0.2 eV higher for each positive charge and lower for each negative one, which can be 100% of them, and that isn't added. The few drawn atoms leave the zero of the shifts with a hole unsure by about 0.04 eV, or 8% of a shift of 0.5 eV. In five defects' cells, a cutoff of 600 eV or four k-points moved r²SCAN's shifts by at most 0.01 eV, or 2% of their mean size. Between gases, such shifts were within about 5% of those of PySCF with all electrons, though each metal had only two or three gases. No larger cell was tried, and no second code has repeated a film.", "lab_check": "Against hydroxyls' measured O 1s shifts in eight crystalline hydroxides and oxyhydroxides, r²SCAN's were 14% (0.16 eV) off on average, mostly too small, which passes our bar of 25%. LAK's and HSE06's were 12% off. In amorphous InGaZnO₄, ZnGa₂O₄ and ZnAl₂O₄, seven separations of O 1s from a metal's line, less the same in that metal's own oxide, were 92% (0.23 eV) off in r²SCAN, which misses that bar, though the sources themselves scatter by 0.1 to 0.3 eV. The shifts of metal–metal bonds in GaSe and InSe had the right sign and were 33% too small, but are too few for a test. No shift at a vacancy or a hydride was checked.", "series": "XPS shifts: single H atoms in oxygen vacancies in amorphous In–Ga oxide (In:Ga = 3:1)", "cell": {"name": "cell 6, site 172", "atoms_with_no_defect": "In54 Ga18 O108", "side_Å": 13.28, "film's_density_g/cm³": 6.51}, "charge": "+1", "hydrogen_is": "H on metal", "metals_about_the_vacant_site_in_the_perfect_film": "In3Ga", "atoms_within_4_Å_of_the_defect_or_described_below,_by_their_numbers_in_this_cell,_xyz_in_Å": "the vacant site: 0.04 0.25 0.02; H 179: 0.00 0.00 0.00; In 11: 0.03 -1.22 -1.48; In 26: -1.54 -0.65 1.34; Ga 63: -0.90 1.84 -1.12; In 17: 0.99 1.64 1.83; O 73: -2.33 1.12 0.06; O 90: 1.62 -0.35 1.90; O 118: -0.88 0.51 -2.43; O 99: -0.91 -2.47 0.11; O 91: -0.40 2.88 0.43; O 87: -0.88 1.09 2.52; O 105: 2.26 2.32 0.43; O 113: 1.72 -0.57 -2.53; O 164: 0.67 2.67 -2.05; In 13: 3.24 -0.71 0.70; O 82: -0.79 -1.76 2.97; O 111: 2.54 -2.59 0.16; In 42: -2.13 2.77 1.64; O 144: -1.61 -2.03 -2.64; O 93: -3.55 -1.31 -0.21; In 24: 0.86 -3.80 0.13; Ga 69: -3.79 0.38 -0.85; O 153: 0.80 -3.24 -2.04; In 22: 0.67 1.12 -3.79", "atoms": [{"line": "O 1s of atom 91", "is": "the most changed O within 4 Å", "neighbours_(and_how_many_O_each_metal_has)": "Ga at 1.93 Å (5 O), In at 2.12 Å (6 O), In at 2.16 Å (6 O), In at 2.33 Å (5 O)", "from_the_defect_Å": 2.7, "in_the_perfect_film": "Ga at 1.98 Å (6 O), In at 2.11 Å (6 O), In at 2.13 Å (6 O), In at 2.37 Å (6 O)", "moved_from_there_Å": 0.12, "initial-state_shift_in_r²SCAN_eV": 0.24, "of_which_the_change_from_the_perfect_film_eV": 0.45, "shift_with_the_hole_eV": {"r²SCAN": 0.26, "LAK": 0.25, "HSE06": 0.26}}, {"line": "In 3d of atom 11", "is": "the nearest metal to an H on metal", "neighbours": "O at 2.10, 2.17, 2.17, 2.23 and 2.23 Å; H at 1.92 Å; nearest metal In at 3.15 Å", "from_the_defect_Å": 1.92, "in_the_perfect_film": "O at 2.09, 2.12, 2.18, 2.20, 2.24 and 2.25 Å; nearest metal Ga at 3.09 Å", "moved_from_there_Å": 0.03, "initial-state_shift_in_r²SCAN_eV": 0.04, "of_which_the_change_from_the_perfect_film_eV": 0.33, "shift_with_the_hole_eV": {"r²SCAN": -0.09, "LAK": -0.1, "HSE06": -0.12}}], "other_atoms_within_4_Å": {"columns": "the atom (and its neighbours), its distance from the defect in Å, its initial-state shift in r²SCAN, and the change in that from the perfect film, in eV", "rows": ["In 26 (6 O and 1 H, was 6 O) 2.14 0.36 0.39", "Ga 63 (5 O, was 6 O) 2.17 0.00 0.52", "In 17 (5 O, was 6 O) 2.47 -0.35 0.44", "O 73 (In2Ga2) 2.52 0.37 0.45", "O 90 (In3) 2.53 -0.15 0.31", "O 118 (In3Ga) 2.63 -0.24 0.35", "O 99 (In4) 2.64 0.25 0.12", "O 87 (In4) 2.80 0.00 0.30", "O 105 (In3) 3.06 -0.52 0.21", "O 113 (In4) 3.12 -0.26 0.09", "O 164 (In2Ga2) 3.24 -0.18 0.21", "In 13 (5 O) 3.38 0.04 0.06", "O 82 (In3) 3.54 -0.55 0.08", "O 111 (In3) 3.63 -0.33 -0.01", "In 42 (6 O) 3.70 0.25 0.22", "O 144 (In4) 3.70 -0.03 0.06", "O 93 (In3Ga, was In2Ga) 3.79 0.18 0.09", "In 24 (6 O) 3.90 0.09 0.04", "Ga 69 (4 O) 3.90 0.04 0.10", "O 153 (In4) 3.91 -0.25 0.04", "In 22 (6 O) 3.96 -0.06 0.11"]}, "initial-state_shifts_in_r²SCAN_of_the_cell's_107_O": {"mean_change_from_the_perfect_film_of_the_14_within_4_Å_eV": 0.2, "greatest_eV": {"here": 0.91, "at_the_same_sites_in_the_perfect_film": 0.85}, "number_over_+0.8_eV": {"here": 3, "at_the_same_sites_in_the_perfect_film": 3}}, "rough_addition_to_the_shifts_beside_the_defect_if_it_were_alone,_with_no_background_or_free_carriers,_as_a_point_charge_in_the_film's_calculated_static_permittivity_eV": 0.17, "mean_seconds_for_one_hole_on_16_vCPUs,_with_the_last_two_starting_from_r²SCAN's_orbitals": {"the start in PBEsol": 300, "r²SCAN": 459, "LAK": 672, "HSE06": 2784}, "run_times": ["r²SCAN ground state, with core levels and field gradients, in VASP, 2 runs (180 atoms): 434 to 853 s each on 16 vCPUs (AMD EPYC).", "single points with a core hole in r²SCAN, then LAK, then HSE06, in VASP, 2 runs (180 atoms): 3,802 to 4,631 s each on 16 vCPUs (AMD EPYC).", "LAK ground state, with core levels and field gradients, in VASP (180 atoms): 714 s on 16 vCPUs (AMD EPYC).", "HSE06 ground state, with core levels and field gradients, in VASP (180 atoms): 3,977 s on 16 vCPUs (AMD EPYC)."]}